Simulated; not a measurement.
{"formula": "HfZr2Pd4Sb4", "space_group": "Pm", "property": "plasma frequency and Fermi velocity", "method": {"name": "r²SCAN", "program": "The DFT code and BoltzTraP2 26.3.1", "known_error": "In our tests on 28 metals, its plasma frequencies missed the measured ones by 13% in the median and were mostly too high, most of all in the magnets Fe and FeSn, at 1.7 and 2.6 times the measured."}, "notes": ["BoltzTraP2 interpolated the bands from 660 irreducible k-points. The sums over the Fermi surface are at 300 K, without spin–orbit coupling. The plasma frequency is Drude's, unscreened. All electrons are taken to have one mean free path λ, which isn't calculated. Correlations that make electrons heavier are left out."], "caution": "Some of these results are doubtful; see the notes after them.", "structure": {"cell": {"a": 6.899, "b": 4.183, "c": 7.979, "beta": 90.77}, "sites": [["Hf", "1a", 0, 0, 0], ["Zr", "1b", 0.0735, 0.5, 0.3968], ["Zr", "1b", 0.5618, 0.5, 0.5014], ["Pd", "1a", 0.3804, 0, 0.2687], ["Pd", "1a", 0.9049, 0, 0.6401], ["Pd", "1b", 0.1468, 0.5, 0.7664], ["Pd", "1b", 0.6841, 0.5, 0.1366], ["Sb", "1a", 0.3003, 0, 0.6025], ["Sb", "1a", 0.7856, 0, 0.3198], ["Sb", "1b", 0.2895, 0.5, 0.0773], ["Sb", "1b", 0.7509, 0.5, 0.8169]], "relaxed_in": "r²SCAN", "starting_structure": "a calculated one from the Open Quantum Materials Database"}, "values": {"plasma_frequency_eV": 1.18, "rms_fermi_velocity_1e5_m_per_s": 2.49, "resistivity_times_mean_free_path_1e-16_ohm_m2": 98.7, "lowest_plasma_frequency_eV": 0.7, "highest_plasma_frequency_eV": 1.58, "resistivity_times_mean_free_path_along_best_axis_1e-16_ohm_m2": 64.9, "resistivity_times_mean_free_path_along_worst_axis_1e-16_ohm_m2": 189}, "ground_state": {"method": "r²SCAN", "program": "dft", "energy_above_hull_meV_per_atom": 86, "magnetic_order": "none"}, "notes_on_the_results": {"notes": ["The plasma frequency is 1.58 eV along b, 1.10 at 10° from the normal to the ab plane and 0.70 at 10° from a, with a root mean square of 1.18. On their own k-mesh, these sums have 0.18 states per eV and atom at the Fermi level.", "The resistivity times λ is 64.9 × 10⁻¹⁶ Ω m² along b, 103 at 10° from the normal to the ab plane and 189 at 10° from a, with a harmonic mean of 98.7.", "In this method it has few carriers, whose number rests on a slight overlap of the bands, so these figures are only rough."]}, "run_times": {"this_property": ["r²SCAN single point with band energies, 5 runs (11 atoms, 200 k-points): from 34 s (bands at 95 k-points) to 2.1 min (bands at 320 k-points) on 16 vCPUs (Intel Xeon), summing to 6.6 min.", "BoltzTraP2, band interpolation and Boltzmann transport, 3 runs (11 atoms, 4 bands): from 2 s (95 irreducible k-points) to 3 s (660 irreducible k-points) on 4 vCPUs (AMD EPYC), summing to 8 s.", "Together these used 1.8 vCPU-hours."]}}